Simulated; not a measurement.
{"formula": "CrAsSe4", "space_group": "C2/m", "property": "magnetic moments under pressure", "method": {"name": "r²SCAN+rVV10, from cells of slightly less and more volume with the shape and atoms relaxed, at 0 K", "program": "dft", "known_error": "In our tests of r²SCAN on three strongly magnetic metals, the net moment's fall with pressure was within 12% of the measured one in two of them, but three times too small in YFe₂, and in 29 crystals whose d ln m/d ln V was 1 or more, another meta-GGA found no magnetic order in half, and typically differed by a factor of two in the rest."}, "notes": ["Its molecules, chains or layers are only weakly bound to one another, so the modulus, and any slope per GPa, is rough.", "The remaining notes are on the crystal's structure and ground state.", "Without a U, r²SCAN+rVV10 can turn an insulating sulfide or selenide with moments into a metal, as r²SCAN did GaV₄S₈ in our tests, though most such metals had no gap in HSE06 either.", "r²SCAN+rVV10 can give a metal moments that are too large, or that the real one lacks, and can choose the wrong order."], "caution": "Some of these results are doubtful; see the notes after them.", "values": {"log_moment_slope_with_log_volume": null, "hydrostatic_bulk_modulus_GPa": 23.0}, "structure": {"cell": {"a": 13.144, "b": 3.542, "c": 6.365, "beta": 117.61}, "sites": [["Cr", "2a", 0, 0, 0], ["As", "2d", 0, 0.5, 0.5], ["Se", "4i", 0.1265, 0, 0.8033], ["Se", "4i", 0.3791, 0, 0.7179]], "relaxed_in": "r²SCAN+rVV10", "starting_structure": "a calculated one from the Alexandria database"}, "ground_state": {"method": "r²SCAN+rVV10", "program": "dft", "energy_above_hull_meV_per_atom": 56, "magnetic_order": "ferromagnetic", "kind_of_order_is_decided_in_this_method": false}, "notes_on_the_results": {"notes": ["With 2% less and more volume (steps of 0.02 in ln V), and the shape and atoms relaxed, in the same magnetic order, the pressure changes by +0.57 and −0.35 GPa, which is a bulk modulus of 23.0 GPa. Each 1% of volume changes a by 0.87%, b by −0.17% and c by 0.01%, and the angles too.", "The integral of the spin density's size, which is 0.63 μB per atom, changes by −0.84% when squeezed and by +0.15% when stretched. Those make no single slope, as where the spin state changes. The squeezed side alone gives a d ln m/d ln V of 0.42 and the stretched side 0.08, and neither counts as a result.", "The remaining notes are on the crystal's structure and ground state.", "The magnetic order is undecided, since the lowest states are too close to rank with confidence."]}, "run_times": {"this_property": ["r²SCAN+rVV10 relaxation in a fixed cell, 9 runs (6 atoms, 768 k-points, spin-polarised): from 18 s (2 steps) to 86 s (4 steps) on 16 vCPUs, summing to 5.8 min."]}}